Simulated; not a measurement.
{"formula": "H4B2O4", "space_group": "P2_1/c", "property": "the formation energy and the cohesive energy", "method": {"name": "the RPA on formation and cohesion, starting from the crystal as relaxed in r²SCAN+rVV10", "program": "VASP 6.6.1", "as_run": ["VASP calculated the energy by the RPA, with exact exchange, on r²SCAN's orbitals, for the structure that r²SCAN+rVV10 relaxed, and moved no atom."], "by_quantity": ["formation energy, cohesive energy: RPA"], "in_general": "Exact exchange plus correlation in the random-phase approximation (RPA), on r²SCAN's orbitals, for the relaxed crystal, its elements and most free atoms, without vibrations. It takes metals and magnets. In our tests it missed 41 measured formation enthalpies by 0.05 eV per atom on average, and r²SCAN by 0.07. Twelve light insulators' cohesive energies were 0.1 to 0.4 eV per atom below the measurements in Goldzak et al. (2022). VASP gives the exchange and correlation energies. In a second check, our DFT code repeats them for the crystal and most elements, but no free atom. Our own scripts combine and extrapolate runs with several cutoffs, k-meshes, boxes and frozen cores.", "caveats": ["In our tests the RPA bound most nonmagnetic oxides and fluorides too weakly, usually by under 0.1 eV per atom, and at worst by about 0.2.", "The error is judged from the changes with the k-mesh and from tests against a second program. The cohesive energy's error also has an allowance for the free atoms, which is largest, and partly a guess, for an open d shell. Both errors leave out the RPA's own error.", "The RPA's orbitals, r²SCAN's and not PBEsol's, were chosen here partly because they matched measured energies and volumes slightly better, in tests that may have included this crystal."]}, "notes": ["VASP calculated the energy by the RPA, with exact exchange, on r²SCAN's orbitals, for the structure that r²SCAN+rVV10 relaxed, and moved no atom.", "The error is judged from the changes with the k-mesh and from tests against a second program. The cohesive energy's error also has an allowance for the free atoms, which is largest, and partly a guess, for an open d shell. Both errors leave out the RPA's own error. Between two forms of one formula the elements cancel, which usually leaves an error of 0.01 to 0.025 eV per atom. The calculations went as far as 8 k-points for H₄B₂O₄, with reduced cutoffs on the finest mesh."], "values": {"formation_energy_by_the_RPA_in_eV_per_atom": -1.42, "cohesive_energy_by_the_RPA_in_eV_per_atom": 4.45}, "structure": {"cell": {"a": 7.065, "b": 7.616, "c": 6.786, "beta": 113.33}, "sites": [["H", "4e", 0.0671, 0.2006, 0.0598], ["H", "4e", 0.2038, 0.5655, 0.6979], ["H", "4e", 0.3318, 0.6195, 0.3494], ["H", "4e", 0.3795, 0.1602, 0.8818], ["B", "4e", 0.0787, 0.5767, 0.0863], ["B", "4e", 0.4249, 0.0823, 0.4221], ["O", "4e", 0.0525, 0.7453, 0.5624], ["O", "4e", 0.2474, 0.0556, 0.2429], ["O", "4e", 0.2478, 0.5224, 0.2607], ["O", "4e", 0.4785, 0.2465, 0.9762]], "relaxed_in": "r²SCAN+rVV10", "starting_structure": "a measured one from the Crystallography Open Database"}, "notes_on_the_results": {"notes": ["Formation energy by the RPA: −1.42 ± 0.03 eV per atom, from H₂ molecules, α-rhombohedral B (space group R-3m) and O₂ molecules, whose energies were found beforehand. Solid B is as r²SCAN+rVV10 relaxed it.", "r²SCAN+rVV10 itself gives a formation energy of −1.444 eV per atom. In our tests the RPA bound most nonmagnetic oxides and fluorides too weakly, usually by under 0.1 eV per atom, and at worst by about 0.2.", "Cohesive energy by the RPA: 4.45 ± 0.05 eV per atom, from free atoms, without zero-point motion. For comparison, it gives 2.32 for H₂ molecules, 5.59 for α-rhombohedral B and 2.46 for O₂ molecules, in eV per atom.", "r²SCAN+rVV10 itself gives a cohesive energy of 4.78 eV per atom. On the same structure as the RPA, exact exchange alone gives 3.2 eV per atom."], "on_the_method": {"uncertainty_of_the_calculation": {"formation energy": "0.03 eV per atom", "cohesive energy": "0.05 eV per atom"}}}, "run_times": {"this_calculation": ["Choice of k-meshes: 2 s on 4 vCPUs (Intel Xeon).", "VASP, r²SCAN ground state, 4 runs (40 atoms): from 51 s (2 k-points) to 6.3 min (6×6×6 k-mesh) on 16 vCPUs, summing to 9.6 min.", "VASP, RPA@r²SCAN total energy with its ground state (40 atoms, 2 k-points, 540 eV cutoff, all bands, 360 eV response cutoff): 1.8 h on 32 vCPUs (Intel Xeon).", "VASP, RPA@r²SCAN total energy at reduced cutoffs with its ground state (40 atoms, 2 k-points, 400 eV cutoff, bands to 220 eV, 150 eV response cutoff): 5.0 min on 16 vCPUs (AMD EPYC).", "VASP, RPA@r²SCAN total energy at reduced cutoffs with its ground state, 2 runs (40 atoms, 400 eV cutoff, bands to 220 eV, 150 eV response cutoff): 11 min (4 k-points) and 25 min (2×2×2 k-mesh) on 32 vCPUs (Intel Xeon).", "Together these used 80 vCPU-hours."]}}